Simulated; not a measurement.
{"formula": "V6CoGa", "space_group": "Pm-3", "property": "surface energy and work function", "of": {"face": "(1 1 1)", "terminations": ["Ga, with 3 V at 0.66 Å beneath it as cut", "3 V, with Co at 0.70 Å beneath it as cut"]}, "method": {"name": "r²SCAN on a slab", "program": "dft", "known_error": "In our r²SCAN tests, work functions were 0.2 eV too low on average and up to 0.7 (37 faces of 16 crystals), and five elements' mean surface energies within 21% of measurement; compounds' are untested."}, "notes": ["The slab has no spin, so any moment that Co would take up at the face is left out.", "The surface stress is rough: in our test on one face of a metal, it went from 0.8 to 1.9 N/m with the mesh and the thickness.", "The cut breaks 39.5 V–V (2.27 to 2.87 Å), 15.8 V–Co (2.60 Å) and 15.8 V–Ga (2.63 Å) bonds per nm², for the two new faces together.", "The slab's two sides differ, so its energy and stress are their means, and any pair of numbers is in the order of the terminations.", "The slab is bare and stoichiometric. A learned potential (PET-OMat) chose its cut and starting positions, from which r²SCAN relaxed it, with its middle held. A reconstruction may have been missed, and no other thickness was tried.", "The remaining notes are on the crystal's structure and ground state.", "r²SCAN puts the magnetic metals Cr, Fe and Co too low in energy beside many of their compounds, so one that has been made can seem unstable, most of all where that element is among its competing phases."], "structure": {"cell": {"a": 4.681}, "sites": [["V", "6f", 0.2428, 0, 0.5], ["Co", "1a", 0, 0, 0], ["Ga", "1b", 0.5, 0.5, 0.5]], "relaxed_in": "r²SCAN", "starting_structure": "a calculated one from the Open Quantum Materials Database", "slab": {"atoms": 32, "thickness_A": 10.8, "surface_cell": {"a": 6.62, "b": 6.62, "gamma": 60.0}}}, "values": {"mean_surface_energy_J_per_m2": 2.75, "work_function_eV": [4.16, 3.62], "mean_tensile_surface_stress_averaged_over_directions_N_per_m": 2.4, "outer_atoms_move_out_from_slab_middle_A": [{"Ga": 0.03}, {"V": -0.19}]}, "ground_state": {"method": "r²SCAN", "program": "dft", "energy_above_hull_meV_per_atom": 37, "magnetic_order": "none"}, "notes_on_the_results": {"notes": ["Another cut of this face gives 2.72 J/m²."]}, "run_times": {"this_property": ["The learned potential PET-OMat, first guess at the structure, which DFT may not use (8 atoms): 9 s on 4 vCPUs (AMD EPYC).", "The learned potential PET-OMat, screening and relaxations of candidate slabs, 3 runs (at most 112 atoms): from 52 s (1 face) to 4.2 min (9 faces) on 16 vCPUs (AMD EPYC), summing to 5.9 min.", "r²SCAN relaxation in a fixed cell, 7 runs (cell with vacuum): from 27 s (32 atoms, 36 k-points, 6 steps) to 6.2 min (64 atoms, 24 k-points, 6 steps) on 16 vCPUs, summing to 15 min.", "r²SCAN single point, 10 runs: from 20 s (16 atoms, 1,008 k-points) to 3.7 min (64 atoms, 60 k-points, cell with vacuum) on 16 vCPUs, summing to 13 min.", "r²SCAN single point, 3 runs (8 atoms): from 72 s (2,016 k-points) to 2.8 min (1,944 k-points) on 4 vCPUs (Intel Xeon), summing to 5.8 min.", "Together these used 9.6 vCPU-hours.", "These runs were for 7 cuts of its faces together."]}}